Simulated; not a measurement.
{"series": "Core levels after a step on AlN(10-10), with one NH₂ on each top Al and one H on each top N: first AlL₃ binds at N–H and loses L as HL; and in this step NH₃ replaces the grafted group's L with NH₂, releasing HL", "what_changes": "the ligand L", "about": "These values are gathered from the members' own records, and the series may have further members that aren't given here. A pair of members is compared in the methods that have both. The methods disagree on it if two put it in opposite orders, each by more than any stated margin, and it's otherwise too close to tell if one is within that margin. Signs are counted likewise. A percentage is null where the mean size is within the margin. Agreement between methods doesn't show that they're right.", "quantities": [{"quantity": "Al 2p3/2 binding energy from the clean face's vacuum level, in eV", "methods_and_checks": ["Plane-wave PAW DFT in VASP 6.6.1, as the difference of total energies with and without a core hole, corrected on a surface for the hole's periodic images. Each functional takes the same structure, which r²SCAN+rVV10 in our DFT code relaxed, mostly from a learned potential's proposal. Each element's binding energies are tied to one measured line, so the functionals' agreement on their size shows little, and it's their changes between members that test them. The runs have a frozen core, and on our test molecules r²SCAN's 2p shifts of Al, Si, P and S were on average 6 to 7% larger than all-electron PySCF's, by up to 0.6 eV, and some metals' were off by as large a share or more. A small shift whose initial- and final-state parts nearly cancel can be off by a larger one. A member with unlike atoms of an element gives the sort that its note names. Unless the quantity names an element, that atom can be of another element from one member to the next, as the one that binds comes first. Outside metals each face has its own zero, its vacuum level, so a change of binding energy between faces includes that of their potentials, and spectra wouldn't show it as it stands. Members can differ in their site and coverage, and their own records have the known errors."], "members": [{"member": "Et", "note": "2p3/2 of Al in C2H7AlN, bonded to N and C, and to 2 N of the surface; its sort is unchecked against measurements", "r²SCAN": 77.24, "HSE06": 77.18, "PBEsol": 77.06}, {"member": "Me", "note": "2p3/2 of Al in CH5AlN, bonded to N and C, and to 2 N of the surface; its sort is unchecked against measurements", "r²SCAN": 77.34, "HSE06": 77.27, "PBEsol": 77.16}], "agreement": {"margin": 0.1, "all methods": {"on_each_member's_sign": {"agree": 2, "disagree": 0}, "on_each_pair's_order": {"agree": 0, "disagree": 0, "too_close_to_tell": 1}}, "HSE06 against r²SCAN": {"on_each_member's_sign": {"agree": 2, "disagree": 0}, "on_each_pair's_order": {"agree": 0, "disagree": 0, "too_close_to_tell": 1}, "mean_difference": -0.065, "mean_absolute_difference_as_percent_of_the_mean_size": 0.1, "mean_absolute_difference_in_changes_between_members_as_percent_of_their_mean_size": 10.0}, "PBEsol against r²SCAN": {"on_each_member's_sign": {"agree": 2, "disagree": 0}, "on_each_pair's_order": {"agree": 0, "disagree": 0, "too_close_to_tell": 1}, "mean_difference": -0.18, "mean_absolute_difference_as_percent_of_the_mean_size": 0.2, "mean_absolute_difference_in_changes_between_members_as_percent_of_their_mean_size": 0.0}}}, {"quantity": "N 1s binding energy from the clean face's vacuum level, in eV", "methods_and_checks": ["Plane-wave PAW DFT in VASP 6.6.1, as the difference of total energies with and without a core hole, corrected on a surface for the hole's periodic images. Each functional takes the same structure, which r²SCAN+rVV10 in our DFT code relaxed, mostly from a learned potential's proposal. Each element's binding energies are tied to one measured line, so the functionals' agreement on their size shows little, and it's their changes between members that test them. The runs have a frozen core, and on our test molecules r²SCAN's 2p shifts of Al, Si, P and S were on average 6 to 7% larger than all-electron PySCF's, by up to 0.6 eV, and some metals' were off by as large a share or more. A small shift whose initial- and final-state parts nearly cancel can be off by a larger one. A member with unlike atoms of an element gives the sort that its note names. Unless the quantity names an element, that atom can be of another element from one member to the next, as the one that binds comes first. Outside metals each face has its own zero, its vacuum level, so a change of binding energy between faces includes that of their potentials, and spectra wouldn't show it as it stands. Members can differ in their site and coverage, and their own records have the known errors."], "members": [{"member": "Et", "note": "1s of N in C2H7AlN, bonded to 2 H and Al; its sort is unchecked against measurements", "r²SCAN": 401.69, "HSE06": 401.68, "PBEsol": 401.7}, {"member": "Me", "note": "1s of N in CH5AlN, bonded to 2 H and Al; its sort is unchecked against measurements", "r²SCAN": 401.72, "HSE06": 401.72, "PBEsol": 401.74}], "agreement": {"margin": 0.1, "all methods": {"on_each_member's_sign": {"agree": 2, "disagree": 0}, "on_each_pair's_order": {"agree": 0, "disagree": 0, "too_close_to_tell": 1}}, "HSE06 against r²SCAN": {"on_each_member's_sign": {"agree": 2, "disagree": 0}, "on_each_pair's_order": {"agree": 0, "disagree": 0, "too_close_to_tell": 1}, "mean_difference": -0.005, "mean_absolute_difference_as_percent_of_the_mean_size": 0.0, "mean_absolute_difference_in_changes_between_members_as_percent_of_their_mean_size": null}, "PBEsol against r²SCAN": {"on_each_member's_sign": {"agree": 2, "disagree": 0}, "on_each_pair's_order": {"agree": 0, "disagree": 0, "too_close_to_tell": 1}, "mean_difference": 0.015, "mean_absolute_difference_as_percent_of_the_mean_size": 0.0, "mean_absolute_difference_in_changes_between_members_as_percent_of_their_mean_size": null}}}, {"quantity": "C 1s binding energy from the clean face's vacuum level, in eV", "methods_and_checks": ["Plane-wave PAW DFT in VASP 6.6.1, as the difference of total energies with and without a core hole, corrected on a surface for the hole's periodic images. Each functional takes the same structure, which r²SCAN+rVV10 in our DFT code relaxed, mostly from a learned potential's proposal. Each element's binding energies are tied to one measured line, so the functionals' agreement on their size shows little, and it's their changes between members that test them. The runs have a frozen core, and on our test molecules r²SCAN's 2p shifts of Al, Si, P and S were on average 6 to 7% larger than all-electron PySCF's, by up to 0.6 eV, and some metals' were off by as large a share or more. A small shift whose initial- and final-state parts nearly cancel can be off by a larger one. A member with unlike atoms of an element gives the sort that its note names. Unless the quantity names an element, that atom can be of another element from one member to the next, as the one that binds comes first. Outside metals each face has its own zero, its vacuum level, so a change of binding energy between faces includes that of their potentials, and spectra wouldn't show it as it stands. Members can differ in their site and coverage, and their own records have the known errors."], "members": [{"member": "Et", "note": "1s of C in C2H7AlN, bonded to 2 H, C and Al; its sort is unchecked against measurements", "r²SCAN": 287.85, "HSE06": 287.9, "PBEsol": 287.92}, {"member": "Me", "note": "1s of C in CH5AlN, bonded to 3 H and Al; its sort is unchecked against measurements", "r²SCAN": 287.85, "HSE06": 287.88, "PBEsol": 287.88}], "agreement": {"margin": 0.1, "all methods": {"on_each_member's_sign": {"agree": 2, "disagree": 0}, "on_each_pair's_order": {"agree": 0, "disagree": 0, "too_close_to_tell": 1}}, "HSE06 against r²SCAN": {"on_each_member's_sign": {"agree": 2, "disagree": 0}, "on_each_pair's_order": {"agree": 0, "disagree": 0, "too_close_to_tell": 1}, "mean_difference": 0.04, "mean_absolute_difference_as_percent_of_the_mean_size": 0.0, "mean_absolute_difference_in_changes_between_members_as_percent_of_their_mean_size": null}, "PBEsol against r²SCAN": {"on_each_member's_sign": {"agree": 2, "disagree": 0}, "on_each_pair's_order": {"agree": 0, "disagree": 0, "too_close_to_tell": 1}, "mean_difference": 0.05, "mean_absolute_difference_as_percent_of_the_mean_size": 0.0, "mean_absolute_difference_in_changes_between_members_as_percent_of_their_mean_size": null}}}, {"quantity": "shift from the substrate's own line, of a surface atom that the species has changed, in eV", "methods_and_checks": ["Plane-wave PAW DFT in VASP 6.6.1, as the difference of total energies with and without a core hole, corrected on a surface for the hole's periodic images. Each functional takes the same structure, which r²SCAN+rVV10 in our DFT code relaxed, mostly from a learned potential's proposal. Each element's binding energies are tied to one measured line, so the functionals' agreement on their size shows little, and it's their changes between members that test them. The runs have a frozen core, and on our test molecules r²SCAN's 2p shifts of Al, Si, P and S were on average 6 to 7% larger than all-electron PySCF's, by up to 0.6 eV, and some metals' were off by as large a share or more. A small shift whose initial- and final-state parts nearly cancel can be off by a larger one. A member with unlike atoms of an element gives the sort that its note names. Unless the quantity names an element, that atom can be of another element from one member to the next, as the one that binds comes first. Outside metals each face has its own zero, its vacuum level, so a change of binding energy between faces includes that of their potentials, and spectra wouldn't show it as it stands. Members can differ in their site and coverage, and their own records have the known errors."], "members": [{"member": "Et", "note": "1s of surface N bonded to 3 Al, and to Al of the species; its sort is unchecked against measurements", "r²SCAN": 0.06, "HSE06": 0.06, "PBEsol": 0.06}, {"member": "Me", "note": "1s of surface N bonded to 3 Al, and to Al of the species; its sort is unchecked against measurements", "r²SCAN": 0.08, "HSE06": 0.07, "PBEsol": 0.08}], "agreement": {"margin": 0.1, "all methods": {"on_each_member's_sign": {"agree": 0, "disagree": 0, "too_close_to_tell": 2}, "on_each_pair's_order": {"agree": 0, "disagree": 0, "too_close_to_tell": 1}}, "HSE06 against r²SCAN": {"on_each_member's_sign": {"agree": 0, "disagree": 0, "too_close_to_tell": 2}, "on_each_pair's_order": {"agree": 0, "disagree": 0, "too_close_to_tell": 1}, "mean_difference": -0.005, "mean_absolute_difference_as_percent_of_the_mean_size": null, "mean_absolute_difference_in_changes_between_members_as_percent_of_their_mean_size": null}, "PBEsol against r²SCAN": {"on_each_member's_sign": {"agree": 0, "disagree": 0, "too_close_to_tell": 2}, "on_each_pair's_order": {"agree": 0, "disagree": 0, "too_close_to_tell": 1}, "mean_difference": 0.0, "mean_absolute_difference_as_percent_of_the_mean_size": null, "mean_absolute_difference_in_changes_between_members_as_percent_of_their_mean_size": null}}}]}